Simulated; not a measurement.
{"formula": "La2MnRh4As3", "space_group": "P-4m2", "property": "magnetic moments under pressure", "method": {"name": "r²SCAN, from cells of slightly less and more volume with the shape and atoms relaxed, at 0 K", "program": "dft", "known_error": "In our tests of r²SCAN on three strongly magnetic metals, the net moment's fall with pressure was within 12% of the measured one in two of them, but three times too small in YFe₂, and in 29 crystals whose d ln m/d ln V was 1 or more, another meta-GGA found no magnetic order in half, and typically differed by a factor of two in the rest."}, "notes": ["The remaining notes are on the crystal's structure and ground state.", "r²SCAN can give a metal moments that are too large, or that the real one lacks, and can choose the wrong order."], "caution": "Some of these results are doubtful; see the notes after them.", "structure": {"cell": {"a": 4.231, "c": 10.294}, "sites": [["La", "2g", 0, 0.5, 0.2499], ["Mn", "1a", 0, 0, 0], ["Rh", "1c", 0.5, 0.5, 0.5], ["Rh", "1d", 0, 0, 0.5], ["Rh", "2g", 0, 0.5, 0.8724], ["As", "1b", 0.5, 0.5, 0], ["As", "2g", 0, 0.5, 0.635]], "relaxed_in": "r²SCAN", "starting_structure": "a calculated one from the Alexandria database"}, "values": {"log_moment_slope_with_log_volume": null, "hydrostatic_bulk_modulus_GPa": 139}, "ground_state": {"method": "r²SCAN", "program": "dft", "energy_above_hull_meV_per_atom": 31, "magnetic_order": "antiferromagnetic"}, "notes_on_the_results": {"notes": ["With 2% less and more volume (steps of 0.02 in ln V), and the shape and atoms relaxed, in the same magnetic order, the pressure changes by +2.92 and −2.63 GPa, which is a bulk modulus of 139 GPa. Each 1% of volume changes a by 0.38% and c by 0.25%.", "The integral of the spin density's size, which is 0.47 μB per atom, changes by −1.74% when squeezed and by +2.96% when stretched. Those make no single slope, as where the spin state changes. The squeezed side alone gives a d ln m/d ln V of 0.87 and the stretched side 1.48, and neither counts as a result."]}, "run_times": {"this_property": ["r²SCAN relaxation in a fixed cell, 7 runs (20 atoms, 294 k-points, spin-polarised): from 70 s (2 steps) to 6.0 min (4 steps) on 16 vCPUs, summing to 19 min."]}}